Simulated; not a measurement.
{"formula": "BiTaO4", "space_group": "Pnna", "property": "the gap, split-off energies, and Rashba and valley splittings of an insulator", "method": {"name": "a study of the band edges with spin–orbit coupling, starting from the crystal as relaxed in r²SCAN", "program": "dft", "settings": {"functional": "r2SCAN"}, "run_in": "r²SCAN with spin–orbit coupling", "as_run": ["The DFT code calculated the crystal again in r²SCAN with spin–orbit coupling, self-consistently and with no atom moved."], "in_general": "The DFT code finds the band edges self-consistently with spin–orbit coupling, on the ground state's structure. A Rashba or other linear coefficient is half the slope at which the spins' branches part, from where time reversal joins them. In r²SCAN, split-off energies lie typically 5% under the measurements in Carrier and Wei (arXiv:cond-mat/0403409). One giant Rashba splitting matches Sakano's photoemission (arXiv:1205.3005). The gaps are too narrow. The DFT code gives the levels and spins. Our own scripts take their differences and slopes, and take the crystal field out of a split-off energy by Hopfield's model."}, "notes": ["The DFT code calculated the crystal again in r²SCAN with spin–orbit coupling, self-consistently and with no atom moved.", "The crystal has an inversion, which with time reversal keeps every level twofold, so no band's spins are split."], "values": {"band_gap_with_spin–orbit_coupling_in_r²SCAN_in_eV": 3.27, "split-off_energy_of_the_valence_edge_in_r²SCAN_in_eV": null, "spin_splitting_at_the_valence_edge_in_r²SCAN_in_meV": 0, "linear_coefficient_of_the_valence_edge's_spin_splitting_in_r²SCAN_in_eV_Å": 0, "share_of_Rashba's_pattern_in_the_valence_edge's_spins_in_r²SCAN_in_%": 0, "share_of_the_valence_edge's_spins_on_one_axis_in_r²SCAN_in_%": null, "overall_share_of_the_valence_edge's_spins_on_one_axis_in_r²SCAN_in_%": null, "split-off_energy_of_the_conduction_edge_in_r²SCAN_in_eV": null, "spin_splitting_at_the_conduction_edge_in_r²SCAN_in_meV": 0, "linear_coefficient_of_the_conduction_edge's_spin_splitting_in_r²SCAN_in_eV_Å": 0, "share_of_Rashba's_pattern_in_the_conduction_edge's_spins_in_r²SCAN_in_%": 0, "share_of_the_conduction_edge's_spins_on_one_axis_in_r²SCAN_in_%": null, "overall_share_of_the_conduction_edge's_spins_on_one_axis_in_r²SCAN_in_%": null, "valley_splitting_of_the_valence_edge_in_r²SCAN_in_meV": 0}, "structure": {"cell": {"a": 5.66, "b": 11.8, "c": 4.984}, "sites": [["Bi", "4c", 0.25, 0, 0.2209], ["Ta", "4d", 0.6363, 0.25, 0.25], ["O", "8e", 0.0848, 0.0977, 0.9123], ["O", "8e", 0.1435, 0.6959, 0.0059]], "relaxed_in": "r²SCAN", "starting_structure": "a measured one from the Crystallography Open Database"}, "notes_on_the_results": {"notes": ["Band gap with the coupling: 3.27 eV, direct, at Γ, against 3.54 eV without it.", "Without the coupling, neither edge is a threefold level that lies clear of the other bands, so no split-off energy is given."]}, "run_times": {"this_calculation": ["r²SCAN+SOC single point with band energies (24 atoms, 24 k-points, with a search for the band edges over many further k-points): 9.7 min on 16 vCPUs (AMD EPYC)."]}}